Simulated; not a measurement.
{"material": "amorphous Si₀.₆Nb₀.₄O₂.₂ on GaN", "family": "amorphous insulators on GaN and silicon carbide", "design": {"channel": "GaN", "host": "Si", "guest": "Nb", "share": 0.4, "nitrogen": 0}, "what": "one periodic stack of amorphous Si₀.₆Nb₀.₄O₂.₂ and GaN(0001), with two interfaces", "formula": "Ga120Nb14H18N120O86Si21", "method": "Quenched from the melt with the learned potential PET-MAD, and partly relaxed in r²SCAN with the channel's inner planes held. The barriers use this stack's line-up, HSE06 edges for the channel, and dielectric-dependent PBE0 edges for the vibrating glass. The channel is two mirrored halves, whose backs are capped with hydrogen and face each other across a gap.", "check_against_measurements": {"summary": "Barriers for holes were compared with 18 photoemission values from three groups, mostly of simple oxides on GaN. A change of insulator within one group's values was 0.63 eV off, against 1.03 eV for predicting no change, but among the metal oxides alone it was hardly better than predicting no change. Barriers for electrons failed the same check (1.6 eV off, no better than no change), and oxynitrides, the interface's own dipole and the other properties are unchecked.", "properties": {"barrier for holes": {"bar": "missed, with an error in a change of 0.63 eV, where 0.5 was allowed and predicting no change gives 1.03", "least_change_taken_as_resolved": "0.65 eV"}}, "failed": {"barrier for electrons": "an error in a change of 1.63 eV, against a bar of 0.50 and 1.60 for predicting no change"}}, "known_limit": "Against 12 measured cases on GaN and SiC, ten of this method's conduction edges were within about 0.8 eV, as often high as low. MgO's was about 3 eV too low, and that of an oxide of Al and Ti 1.5 eV too high. So a change in the barrier for electrons between insulators was no better than predicting none.", "caveats": ["By our own rule, a cell is partly crystallised if its cations' strongest Bragg peak is over half a perfect crystal's. Glassy ones have 0.15 to 0.4 of it, and some lie between.", "The hybrid's gaps of these glasses can miss those of real films by about 2 eV either way. Silica's is 9.9 eV against a measured 8.9 (Afanas'ev and Stesmans, 2000), and MgO's barriers on GaN are 2.3 eV for holes and 0.1 for electrons, against a measured 1.2 and 2.8 (Supardan and colleagues, 2019)."], "against_photoemission": "This very pair wasn't compared. In the check's SiO₂ on GaN, the barrier for holes is within 0.1 eV of the median of 2 series of measurements (whose values span 1.2 eV). This design may miss by another amount.", "quench_ps": 13.8, "partly_crystallised": false, "strongest_bragg_peak_of_the_cations": 0.313, "barriers_ev": {"electrons": 1.232, "holes": 2.279}, "r2scan_gap_at_one_k_point_ev": 2.163, "largest_force_left_ev_angstrom": 0.095, "structure_from_learned_potential": {"lattice_angstrom": [[9.567, 5.524, 0.0], [-9.567, 5.524, 0.0], [0.0, 0.0, 47.348]], "sites_fractional": [["Ga", 0.9877, 0.4887, 0.5937], ["Ga", 0.1604, 0.8327, 0.5947], ["Ga", 0.9988, 0.9996, 0.5923], ["Ga", 0.162, 0.3364, 0.5917], ["Ga", 0.3304, 0.666, 0.5933], ["Ga", 0.3365, 0.169, 0.5928], ["Ga", 0.4958, 0.4968, 0.5897], ["Ga", 0.6598, 0.8324, 0.5931], ["Ga", 0.4944, 0.0016, 0.5943], ["Ga", 0.6649, 0.3382, 0.5913], ["Ga", 0.8282, 0.6717, 0.5928], ["Ga", 0.8324, 0.1661, 0.5925], ["N", 0.159, 0.662, 0.582], ["N", 0.3267, 0.9966, 0.5797], ["N", 0.1668, 0.1694, 0.5803], ["N", 0.3296, 0.5004, 0.5783], ["N", 0.4942, 0.8346, 0.5796], ["N", 0.4982, 0.3335, 0.5766], ["N", 0.6602, 0.6672, 0.5789], ["N", 0.8289, 0.9964, 0.5794], ["N", 0.6651, 0.1676, 0.5805], ["N", 0.833, 0.5069, 0.5791], ["N", 0.9983, 0.8346, 0.5786], ["N", 0.9957, 0.3296, 0.5774], ["Ga", 0.1653, 0.666, 0.5391], ["Ga", 0.3323, 0.9992, 0.5385], ["Ga", 0.1673, 0.1673, 0.5383], ["Ga", 0.3325, 0.5001, 0.5374], ["Ga", 0.4991, 0.8336, 0.5383], ["Ga", 0.4996, 0.333, 0.5367], ["Ga", 0.6663, 0.6672, 0.5377], ["Ga", 0.8328, 0.9994, 0.5381], ["Ga", 0.6664, 0.1664, 0.5384], ["Ga", 0.8339, 0.5014, 0.538], ["Ga", 0.0004, 0.8336, 0.5379], ["Ga", 0.9995, 0.3329, 0.5372], ["N", 0.0, 0.5, 0.5242], ["N", 0.1667, 0.8333, 0.5242], ["N", 0.0, 0.0, 0.5242], ["N", 0.1667, 0.3333, 0.5242], ["N", 0.3333, 0.6667, 0.5242], ["N", 0.3333, 0.1667, 0.5242], ["N", 0.5, 0.5, 0.5242], ["N", 0.6667, 0.8333, 0.5242], ["N", 0.5, 0.0, 0.5242], ["N", 0.6667, 0.3333, 0.5242], ["N", 0.8333, 0.6667, 0.5242], ["N", 0.8333, 0.1667, 0.5242], ["Ga", 0.0, 0.5, 0.4829], ["Ga", 0.1667, 0.8333, 0.4829], ["Ga", 0.0, 0.0, 0.4829], ["Ga", 0.1667, 0.3333, 0.4829], ["Ga", 0.3333, 0.6667, 0.4829], ["Ga", 0.3333, 0.1667, 0.4829], ["Ga", 0.5, 0.5, 0.4829], ["Ga", 0.6667, 0.8333, 0.4829], ["Ga", 0.5, 0.0, 0.4829], ["Ga", 0.6667, 0.3333, 0.4829], ["Ga", 0.8333, 0.6667, 0.4829], ["Ga", 0.8333, 0.1667, 0.4829], ["N", 0.1667, 0.6667, 0.4694], ["N", 0.3333, 1.0, 0.4694], ["N", 0.1667, 0.1667, 0.4694], ["N", 0.3333, 0.5, 0.4694], ["N", 0.5, 0.8333, 0.4694], ["N", 0.5, 0.3333, 0.4694], ["N", 0.6667, 0.6667, 0.4694], ["N", 0.8333, 1.0, 0.4694], ["N", 0.6667, 0.1667, 0.4694], ["N", 0.8333, 0.5, 0.4694], ["N", 0.0, 0.8333, 0.4694], ["N", 1.0, 0.3333, 0.4694], ["Ga", 0.1667, 0.6667, 0.428], ["Ga", 0.3333, 1.0, 0.428], ["Ga", 0.1667, 0.1667, 0.428], ["Ga", 0.3333, 0.5, 0.428], ["Ga", 0.5, 0.8333, 0.428], ["Ga", 0.5, 0.3333, 0.428], ["Ga", 0.6667, 0.6667, 0.428], ["Ga", 0.8333, 1.0, 0.428], ["Ga", 0.6667, 0.1667, 0.428], ["Ga", 0.8333, 0.5, 0.428], ["Ga", 0.0, 0.8333, 0.428], ["Ga", 1.0, 0.3333, 0.428], ["N", 0.0, 0.5, 0.4145], ["N", 0.1667, 0.8333, 0.4145], ["N", 0.0, 0.0, 0.4145], ["N", 0.1667, 0.3333, 0.4145], ["N", 0.3333, 0.6667, 0.4145], ["N", 0.3333, 0.1667, 0.4145], ["N", 0.5, 0.5, 0.4145], ["N", 0.6667, 0.8333, 0.4145], ["N", 0.5, 0.0, 0.4145], ["N", 0.6667, 0.3333, 0.4145], ["N", 0.8333, 0.6667, 0.4145], ["N", 0.8333, 0.1667, 0.4145], ["Ga", 0.0, 0.5, 0.3732], ["Ga", 0.1667, 0.8333, 0.3732], ["Ga", 0.0, 0.0, 0.3732], ["Ga", 0.1667, 0.3333, 0.3732], ["Ga", 0.3333, 0.6667, 0.3732], ["Ga", 0.3333, 0.1667, 0.3732], ["Ga", 0.5, 0.5, 0.3732], ["Ga", 0.6667, 0.8333, 0.3732], ["Ga", 0.5, 0.0, 0.3732], ["Ga", 0.6667, 0.3333, 0.3732], ["Ga", 0.8333, 0.6667, 0.3732], ["Ga", 0.8333, 0.1667, 0.3732], ["N", 0.1667, 0.6667, 0.3597], ["N", 0.3333, 1.0, 0.3597], ["N", 0.1667, 0.1667, 0.3597], ["N", 0.3333, 0.5, 0.3597], ["N", 0.5, 0.8333, 0.3597], ["N", 0.5, 0.3333, 0.3597], ["N", 0.6667, 0.6667, 0.3597], ["N", 0.8333, 1.0, 0.3597], ["N", 0.6667, 0.1667, 0.3597], ["N", 0.8333, 0.5, 0.3597], ["N", 0.0, 0.8333, 0.3597], ["N", 1.0, 0.3333, 0.3597], ["H", 0.3333, 1.0, 0.3381], ["H", 0.1667, 0.1667, 0.3381], ["H", 0.3333, 0.5, 0.3381], ["H", 0.5, 0.8333, 0.3381], ["H", 0.6667, 0.6667, 0.3381], ["H", 0.6667, 0.1667, 0.3381], ["H", 0.8333, 0.5, 0.3381], ["H", 0.0, 0.8333, 0.3381], ["H", 1.0, 0.3333, 0.3381], ["Ga", 0.0032, 0.5024, 0.0002], ["Ga", 0.173, 0.8371, 0.9998], ["Ga", 0.0038, 0.0019, 0.0011], ["Ga", 0.1621, 0.329, 0.0013], ["Ga", 0.3361, 0.6713, 0.0017], ["Ga", 0.3349, 0.1679, 0.0019], ["Ga", 0.4977, 0.5012, 0.9997], ["Ga", 0.6778, 0.8357, 0.9975], ["Ga", 0.5071, 0.0036, 0.0025], ["Ga", 0.6645, 0.3349, 0.0017], ["Ga", 0.8357, 0.667, 0.9992], ["Ga", 0.8342, 0.1741, 0.9984], ["N", 0.1678, 0.6702, 0.0138], ["N", 0.3384, 0.0013, 0.0145], ["N", 0.1665, 0.1667, 0.0149], ["N", 0.3289, 0.5001, 0.0133], ["N", 0.5104, 0.8351, 0.0132], ["N", 0.4984, 0.3366, 0.0142], ["N", 0.6678, 0.6663, 0.0129], ["N", 0.8382, 0.0074, 0.0122], ["N", 0.67, 0.171, 0.0148], ["N", 0.8355, 0.5015, 0.0128], ["N", 0.004, 0.8344, 0.0136], ["N", 0.9986, 0.3352, 0.0142], ["Ga", 0.1665, 0.6672, 0.055], ["Ga", 0.3336, 0.9998, 0.0553], ["Ga", 0.1662, 0.1664, 0.0555], ["Ga", 0.3327, 0.4997, 0.0548], ["Ga", 0.5025, 0.8337, 0.0547], ["Ga", 0.4997, 0.334, 0.0551], ["Ga", 0.6669, 0.667, 0.0542], ["Ga", 0.8337, 0.0014, 0.0541], ["Ga", 0.6679, 0.1675, 0.0553], ["Ga", 0.8341, 0.5008, 0.0545], ["Ga", 0.0007, 0.8332, 0.0547], ["Ga", 0.9991, 0.3331, 0.0549], ["N", 0.0, 0.5, 0.0684], ["N", 0.1667, 0.8333, 0.0684], ["N", 0.0, 0.0, 0.0684], ["N", 0.1667, 0.3333, 0.0684], ["N", 0.3333, 0.6667, 0.0684], ["N", 0.3333, 0.1667, 0.0684], ["N", 0.5, 0.5, 0.0684], ["N", 0.6667, 0.8333, 0.0684], ["N", 0.5, 0.0, 0.0684], ["N", 0.6667, 0.3333, 0.0684], ["N", 0.8333, 0.6667, 0.0684], ["N", 0.8333, 0.1667, 0.0684], ["Ga", 0.0, 0.5, 0.1097], ["Ga", 0.1667, 0.8333, 0.1097], ["Ga", 0.0, 0.0, 0.1097], ["Ga", 0.1667, 0.3333, 0.1097], ["Ga", 0.3333, 0.6667, 0.1097], ["Ga", 0.3333, 0.1667, 0.1097], ["Ga", 0.5, 0.5, 0.1097], ["Ga", 0.6667, 0.8333, 0.1097], ["Ga", 0.5, 0.0, 0.1097], ["Ga", 0.6667, 0.3333, 0.1097], ["Ga", 0.8333, 0.6667, 0.1097], ["Ga", 0.8333, 0.1667, 0.1097], ["N", 0.1667, 0.6667, 0.1232], ["N", 0.3333, 1.0, 0.1232], ["N", 0.1667, 0.1667, 0.1232], ["N", 0.3333, 0.5, 0.1232], ["N", 0.5, 0.8333, 0.1232], ["N", 0.5, 0.3333, 0.1232], ["N", 0.6667, 0.6667, 0.1232], ["N", 0.8333, 1.0, 0.1232], ["N", 0.6667, 0.1667, 0.1232], ["N", 0.8333, 0.5, 0.1232], ["N", 0.0, 0.8333, 0.1232], ["N", 1.0, 0.3333, 0.1232], ["Ga", 0.1667, 0.6667, 0.1646], ["Ga", 0.3333, 1.0, 0.1646], ["Ga", 0.1667, 0.1667, 0.1646], ["Ga", 0.3333, 0.5, 0.1646], ["Ga", 0.5, 0.8333, 0.1646], ["Ga", 0.5, 0.3333, 0.1646], ["Ga", 0.6667, 0.6667, 0.1646], ["Ga", 0.8333, 1.0, 0.1646], ["Ga", 0.6667, 0.1667, 0.1646], ["Ga", 0.8333, 0.5, 0.1646], ["Ga", 0.0, 0.8333, 0.1646], ["Ga", 1.0, 0.3333, 0.1646], ["N", 0.0, 0.5, 0.1781], ["N", 0.1667, 0.8333, 0.1781], ["N", 0.0, 0.0, 0.1781], ["N", 0.1667, 0.3333, 0.1781], ["N", 0.3333, 0.6667, 0.1781], ["N", 0.3333, 0.1667, 0.1781], ["N", 0.5, 0.5, 0.1781], ["N", 0.6667, 0.8333, 0.1781], ["N", 0.5, 0.0, 0.1781], ["N", 0.6667, 0.3333, 0.1781], ["N", 0.8333, 0.6667, 0.1781], ["N", 0.8333, 0.1667, 0.1781], ["Ga", 0.0, 0.5, 0.2194], ["Ga", 0.1667, 0.8333, 0.2194], ["Ga", 0.0, 0.0, 0.2194], ["Ga", 0.1667, 0.3333, 0.2194], ["Ga", 0.3333, 0.6667, 0.2194], ["Ga", 0.3333, 0.1667, 0.2194], ["Ga", 0.5, 0.5, 0.2194], ["Ga", 0.6667, 0.8333, 0.2194], ["Ga", 0.5, 0.0, 0.2194], ["Ga", 0.6667, 0.3333, 0.2194], ["Ga", 0.8333, 0.6667, 0.2194], ["Ga", 0.8333, 0.1667, 0.2194], ["N", 0.1667, 0.6667, 0.2329], ["N", 0.3333, 1.0, 0.2329], ["N", 0.1667, 0.1667, 0.2329], ["N", 0.3333, 0.5, 0.2329], ["N", 0.5, 0.8333, 0.2329], ["N", 0.5, 0.3333, 0.2329], ["N", 0.6667, 0.6667, 0.2329], ["N", 0.8333, 1.0, 0.2329], ["N", 0.6667, 0.1667, 0.2329], ["N", 0.8333, 0.5, 0.2329], ["N", 0.0, 0.8333, 0.2329], ["N", 1.0, 0.3333, 0.2329], ["H", 0.3333, 1.0, 0.2545], ["H", 0.1667, 0.1667, 0.2545], ["H", 0.3333, 0.5, 0.2545], ["H", 0.5, 0.8333, 0.2545], ["H", 0.6667, 0.6667, 0.2545], ["H", 0.6667, 0.1667, 0.2545], ["H", 0.8333, 0.5, 0.2545], ["H", 0.0, 0.8333, 0.2545], ["H", 1.0, 0.3333, 0.2545], ["Si", 0.1137, 0.4074, 0.7894], ["Si", 0.1771, 0.2073, 0.7601], ["Nb", 0.6701, 0.2121, 0.9384], ["O", 0.2923, 0.1464, 0.9647], ["O", 0.7429, 0.8527, 0.9606], ["Nb", 0.2442, 0.9519, 0.7628], ["O", 0.9478, 0.9842, 0.8642], ["O", 0.4733, 0.1077, 0.9189], ["Nb", 0.6522, 0.8415, 0.7539], ["O", 0.8656, 0.7196, 0.8615], ["O", 0.506, 0.6426, 0.6756], ["O", 0.871, 0.6814, 0.8047], ["O", 0.3492, 0.9835, 0.7999], ["O", 0.8758, 0.0363, 0.812], ["O", 0.1271, 0.0077, 0.6809], ["O", 0.0172, 0.9635, 0.9601], ["O", 0.2196, 0.4612, 0.683], ["O", 0.6336, 0.8419, 0.6319], ["O", 0.4273, 0.719, 0.8741], ["O", 0.0479, 0.8555, 0.7669], ["O", 0.7631, 0.3479, 0.9112], ["O", 0.5949, 0.3924, 0.6736], ["O", 0.1507, 0.9354, 0.8304], ["O", 0.3073, 0.0457, 0.7309], ["O", 0.8737, 0.1474, 0.6313], ["O", 0.2808, 0.135, 0.8661], ["O", 0.5277, 0.3227, 0.8797], ["O", 0.7413, 0.03, 0.7665], ["O", 0.3436, 0.8841, 0.8528], ["O", 0.0079, 0.1027, 0.7623], ["O", 0.8284, 0.9315, 0.6714], ["Si", 0.9357, 0.0643, 0.6523], ["Si", 0.9906, 0.3142, 0.6479], ["O", 0.4699, 0.4681, 0.6291], ["O", 0.6539, 0.3879, 0.6277], ["O", 0.5285, 0.0184, 0.9632], ["Si", 0.8859, 0.734, 0.7725], ["Si", 0.4933, 0.3443, 0.6454], ["O", 0.99, 0.3354, 0.9049], ["Nb", 0.0831, 0.399, 0.9389], ["O", 0.9507, 0.2809, 0.7875], ["Si", 0.3032, 0.6737, 0.7551], ["O", 0.8253, 0.7385, 0.629], ["O", 0.0118, 0.0054, 0.6319], ["O", 0.4714, 0.508, 0.9624], ["Nb", 0.6247, 0.8345, 0.6703], ["O", 0.2133, 0.3464, 0.7788], ["Nb", 0.0945, 0.4842, 0.7093], ["O", 0.6927, 0.8131, 0.8788], ["O", 0.7727, 0.7882, 0.7697], ["O", 0.3403, 0.7279, 0.9645], ["Nb", 0.2633, 0.1329, 0.8263], ["O", 0.9327, 0.535, 0.8397], ["O", 0.1277, 0.187, 0.8307], ["Nb", 0.397, 0.8678, 0.9392], ["Nb", 0.2832, 0.1478, 0.6941], ["Nb", 0.8132, 0.2479, 0.8816], ["O", 0.2437, 0.1311, 0.7808], ["Si", 0.4112, 0.4875, 0.9313], ["O", 0.2087, 0.8791, 0.9602], ["Si", 0.9031, 0.6208, 0.7156], ["O", 0.8159, 0.2098, 0.9602], ["O", 0.7124, 0.0993, 0.9028], ["O", 0.6823, 0.2042, 0.6644], ["O", 0.9672, 0.3975, 0.6753], ["O", 0.913, 0.1982, 0.8554], ["Nb", 0.9701, 0.7923, 0.6551], ["Si", 0.8395, 0.6113, 0.8358], ["Si", 0.0936, 0.5742, 0.8354], ["O", 0.3394, 0.6402, 0.632], ["O", 0.5276, 0.6011, 0.9101], ["Si", 0.5269, 0.0658, 0.6631], ["O", 0.1452, 0.3724, 0.6304], ["O", 0.2335, 0.2266, 0.7282], ["O", 0.1054, 0.2823, 0.9637], ["O", 0.8467, 0.6217, 0.7477], ["O", 0.3587, 0.3307, 0.9194], ["Si", 0.1805, 0.0056, 0.9494], ["O", 0.5314, 0.8367, 0.9212], ["O", 0.2866, 0.8113, 0.7564], ["O", 0.1621, 0.6184, 0.8664], ["O", 0.9131, 0.5982, 0.654], ["O", 0.0359, 0.5049, 0.9615], ["O", 0.4174, 0.0973, 0.6805], ["O", 0.282, 0.8052, 0.906], ["O", 0.4619, 0.2524, 0.8266], ["Si", 0.8604, 0.8242, 0.9472], ["O", 0.8817, 0.8332, 0.9132], ["Si", 0.2567, 0.8741, 0.8247], ["O", 0.8543, 0.6881, 0.9609], ["Si", 0.9629, 0.0992, 0.8412], ["O", 0.656, 0.8338, 0.7169], ["O", 0.1264, 0.8314, 0.6336], ["Si", 0.8493, 0.836, 0.8796], ["O", 0.0552, 0.6323, 0.7183], ["O", 0.1682, 0.7134, 0.8154], ["O", 0.1947, 0.0291, 0.9161], ["O", 0.1776, 0.5578, 0.7743], ["O", 0.4648, 0.7315, 0.7666], ["Nb", 0.775, 0.4083, 0.6638], ["Si", 0.5929, 0.3299, 0.8488], ["O", 0.4816, 0.0014, 0.6322], ["Si", 0.5488, 0.7437, 0.8961], ["O", 0.6928, 0.2625, 0.8535], ["Nb", 0.3423, 0.5062, 0.6549], ["O", 0.6793, 0.4886, 0.8374], ["O", 0.9112, 0.3852, 0.6272], ["O", 0.1193, 0.454, 0.8226], ["O", 0.2862, 0.6131, 0.7242], ["O", 0.3932, 0.1973, 0.6292], ["O", 0.0186, 0.2049, 0.6702], ["O", 0.6346, 0.3174, 0.9634], ["O", 0.0233, 0.3513, 0.7337], ["O", 0.2738, 0.5081, 0.9288], ["Nb", 0.3716, 0.1874, 0.9015], ["O", 0.3465, 0.3133, 0.6696], ["Si", 0.8945, 0.1165, 0.7817], ["Si", 0.3048, 0.7574, 0.8753], ["O", 0.9173, 0.7471, 0.6959], ["O", 0.5446, 0.9426, 0.68], ["O", 0.8029, 0.4663, 0.7029]]}, "structure_after_r2scan": {"lattice_angstrom": [[9.567, 5.524, 0.0], [-9.567, 5.524, 0.0], [0.0, 0.0, 47.348]], "sites_fractional": [["Ga", 0.989, 0.4866, 0.5937], ["Ga", 0.1618, 0.8308, 0.5944], ["Ga", 0.0002, 0.9981, 0.5923], ["Ga", 0.1641, 0.3355, 0.5914], ["Ga", 0.3326, 0.6646, 0.5933], ["Ga", 0.3378, 0.1674, 0.5926], ["Ga", 0.4977, 0.4956, 0.5896], ["Ga", 0.6614, 0.8321, 0.5931], ["Ga", 0.4961, 0.0005, 0.5941], ["Ga", 0.6663, 0.3362, 0.591], ["Ga", 0.8296, 0.6704, 0.5925], ["Ga", 0.8345, 0.1652, 0.5926], ["N", 0.1607, 0.6601, 0.5819], ["N", 0.3282, 0.9954, 0.5796], ["N", 0.1681, 0.1681, 0.5802], ["N", 0.3318, 0.4993, 0.5782], ["N", 0.4958, 0.8336, 0.5796], ["N", 0.5, 0.3324, 0.5765], ["N", 0.6619, 0.6668, 0.5789], ["N", 0.8307, 0.9959, 0.5794], ["N", 0.6671, 0.1664, 0.5804], ["N", 0.8345, 0.5053, 0.5792], ["N", 0.9996, 0.8332, 0.5786], ["N", 0.9972, 0.3284, 0.5773], ["Ga", 0.1655, 0.6657, 0.5391], ["Ga", 0.3325, 0.999, 0.5384], ["Ga", 0.1673, 0.1671, 0.5383], ["Ga", 0.3328, 0.5001, 0.5374], ["Ga", 0.4993, 0.8336, 0.5383], ["Ga", 0.4998, 0.3329, 0.5366], ["Ga", 0.6665, 0.6673, 0.5377], ["Ga", 0.833, 0.9993, 0.5381], ["Ga", 0.6667, 0.1662, 0.5384], ["Ga", 0.8341, 0.5014, 0.538], ["Ga", 0.0005, 0.8334, 0.5378], ["Ga", 0.9996, 0.3328, 0.5371], ["N", 0.0, 0.5, 0.5242], ["N", 0.1667, 0.8333, 0.5242], ["N", 0.0, 0.0, 0.5242], ["N", 0.1667, 0.3333, 0.5242], ["N", 0.3333, 0.6667, 0.5242], ["N", 0.3333, 0.1667, 0.5242], ["N", 0.5, 0.5, 0.5242], ["N", 0.6667, 0.8333, 0.5242], ["N", 0.5, 0.0, 0.5242], ["N", 0.6667, 0.3333, 0.5242], ["N", 0.8333, 0.6667, 0.5242], ["N", 0.8333, 0.1667, 0.5242], ["Ga", 0.0, 0.5, 0.4829], ["Ga", 0.1667, 0.8333, 0.4829], ["Ga", 0.0, 0.0, 0.4829], ["Ga", 0.1667, 0.3333, 0.4829], ["Ga", 0.3333, 0.6667, 0.4829], ["Ga", 0.3333, 0.1667, 0.4829], ["Ga", 0.5, 0.5, 0.4829], ["Ga", 0.6667, 0.8333, 0.4829], ["Ga", 0.5, 0.0, 0.4829], ["Ga", 0.6667, 0.3333, 0.4829], ["Ga", 0.8333, 0.6667, 0.4829], ["Ga", 0.8333, 0.1667, 0.4829], ["N", 0.1667, 0.6667, 0.4694], ["N", 0.3333, 1.0, 0.4694], ["N", 0.1667, 0.1667, 0.4694], ["N", 0.3333, 0.5, 0.4694], ["N", 0.5, 0.8333, 0.4694], ["N", 0.5, 0.3333, 0.4694], ["N", 0.6667, 0.6667, 0.4694], ["N", 0.8333, 1.0, 0.4694], ["N", 0.6667, 0.1667, 0.4694], ["N", 0.8333, 0.5, 0.4694], ["N", 0.0, 0.8333, 0.4694], ["N", 1.0, 0.3333, 0.4694], ["Ga", 0.1667, 0.6667, 0.428], ["Ga", 0.3333, 1.0, 0.428], ["Ga", 0.1667, 0.1667, 0.428], ["Ga", 0.3333, 0.5, 0.428], ["Ga", 0.5, 0.8333, 0.428], ["Ga", 0.5, 0.3333, 0.428], ["Ga", 0.6667, 0.6667, 0.428], ["Ga", 0.8333, 1.0, 0.428], ["Ga", 0.6667, 0.1667, 0.428], ["Ga", 0.8333, 0.5, 0.428], ["Ga", 0.0, 0.8333, 0.428], ["Ga", 1.0, 0.3333, 0.428], ["N", 0.0, 0.5, 0.4145], ["N", 0.1667, 0.8333, 0.4145], ["N", 0.0, 0.0, 0.4145], ["N", 0.1667, 0.3333, 0.4145], ["N", 0.3333, 0.6667, 0.4145], ["N", 0.3333, 0.1667, 0.4145], ["N", 0.5, 0.5, 0.4145], ["N", 0.6667, 0.8333, 0.4145], ["N", 0.5, 0.0, 0.4145], ["N", 0.6667, 0.3333, 0.4145], ["N", 0.8333, 0.6667, 0.4145], ["N", 0.8333, 0.1667, 0.4145], ["Ga", 0.0, 0.5, 0.3732], ["Ga", 0.1667, 0.8333, 0.3732], ["Ga", 0.0, 0.0, 0.3732], ["Ga", 0.1667, 0.3333, 0.3732], ["Ga", 0.3333, 0.6667, 0.3732], ["Ga", 0.3333, 0.1667, 0.3732], ["Ga", 0.5, 0.5, 0.3732], ["Ga", 0.6667, 0.8333, 0.3732], ["Ga", 0.5, 0.0, 0.3732], ["Ga", 0.6667, 0.3333, 0.3732], ["Ga", 0.8333, 0.6667, 0.3732], ["Ga", 0.8333, 0.1667, 0.3732], ["N", 0.1667, 0.6667, 0.3597], ["N", 0.3333, 1.0, 0.3597], ["N", 0.1667, 0.1667, 0.3597], ["N", 0.3333, 0.5, 0.3597], ["N", 0.5, 0.8333, 0.3597], ["N", 0.5, 0.3333, 0.3597], ["N", 0.6667, 0.6667, 0.3597], ["N", 0.8333, 1.0, 0.3597], ["N", 0.6667, 0.1667, 0.3597], ["N", 0.8333, 0.5, 0.3597], ["N", 0.0, 0.8333, 0.3597], ["N", 1.0, 0.3333, 0.3597], ["H", 0.3333, 1.0, 0.3381], ["H", 0.1667, 0.1667, 0.3381], ["H", 0.3333, 0.5, 0.3381], ["H", 0.5, 0.8333, 0.3381], ["H", 0.6667, 0.6667, 0.3381], ["H", 0.6667, 0.1667, 0.3381], ["H", 0.8333, 0.5, 0.3381], ["H", 0.0, 0.8333, 0.3381], ["H", 1.0, 0.3333, 0.3381], ["Ga", 0.004, 0.5019, 0.9999], ["Ga", 0.1733, 0.8367, 0.9998], ["Ga", 0.0041, 0.0015, 0.0007], ["Ga", 0.1621, 0.328, 0.0013], ["Ga", 0.3366, 0.6709, 0.0015], ["Ga", 0.335, 0.1672, 0.0015], ["Ga", 0.4973, 0.5007, 0.9994], ["Ga", 0.6781, 0.8353, 0.9974], ["Ga", 0.5076, 0.003, 0.0021], ["Ga", 0.6644, 0.3342, 0.0012], ["Ga", 0.8358, 0.6665, 0.9989], ["Ga", 0.8348, 0.1737, 0.9979], ["N", 0.1684, 0.67, 0.0137], ["N", 0.3392, 0.001, 0.0143], ["N", 0.1668, 0.1657, 0.0148], ["N", 0.3292, 0.4997, 0.0132], ["N", 0.5106, 0.8348, 0.0131], ["N", 0.4987, 0.3362, 0.0138], ["N", 0.6678, 0.6657, 0.0127], ["N", 0.8387, 0.007, 0.012], ["N", 0.6706, 0.1706, 0.0144], ["N", 0.8357, 0.5009, 0.0125], ["N", 0.0042, 0.8342, 0.0134], ["N", 0.9988, 0.3348, 0.0141], ["Ga", 0.1664, 0.6672, 0.0549], ["Ga", 0.3339, 0.9999, 0.0552], ["Ga", 0.1662, 0.1663, 0.0555], ["Ga", 0.3327, 0.4997, 0.0547], ["Ga", 0.5025, 0.8337, 0.0546], ["Ga", 0.4997, 0.334, 0.0549], ["Ga", 0.6668, 0.6668, 0.0541], ["Ga", 0.8338, 0.0015, 0.054], ["Ga", 0.6679, 0.1674, 0.0551], ["Ga", 0.834, 0.5006, 0.0543], ["Ga", 0.0006, 0.8332, 0.0546], ["Ga", 0.9991, 0.3331, 0.0548], ["N", 0.0, 0.5, 0.0684], ["N", 0.1667, 0.8333, 0.0684], ["N", 0.0, 0.0, 0.0684], ["N", 0.1667, 0.3333, 0.0684], ["N", 0.3333, 0.6667, 0.0684], ["N", 0.3333, 0.1667, 0.0684], ["N", 0.5, 0.5, 0.0684], ["N", 0.6667, 0.8333, 0.0684], ["N", 0.5, 0.0, 0.0684], ["N", 0.6667, 0.3333, 0.0684], ["N", 0.8333, 0.6667, 0.0684], ["N", 0.8333, 0.1667, 0.0684], ["Ga", 0.0, 0.5, 0.1097], ["Ga", 0.1667, 0.8333, 0.1097], ["Ga", 0.0, 0.0, 0.1097], ["Ga", 0.1667, 0.3333, 0.1097], ["Ga", 0.3333, 0.6667, 0.1097], ["Ga", 0.3333, 0.1667, 0.1097], ["Ga", 0.5, 0.5, 0.1097], ["Ga", 0.6667, 0.8333, 0.1097], ["Ga", 0.5, 0.0, 0.1097], ["Ga", 0.6667, 0.3333, 0.1097], ["Ga", 0.8333, 0.6667, 0.1097], ["Ga", 0.8333, 0.1667, 0.1097], ["N", 0.1667, 0.6667, 0.1232], ["N", 0.3333, 1.0, 0.1232], ["N", 0.1667, 0.1667, 0.1232], ["N", 0.3333, 0.5, 0.1232], ["N", 0.5, 0.8333, 0.1232], ["N", 0.5, 0.3333, 0.1232], ["N", 0.6667, 0.6667, 0.1232], ["N", 0.8333, 1.0, 0.1232], ["N", 0.6667, 0.1667, 0.1232], ["N", 0.8333, 0.5, 0.1232], ["N", 0.0, 0.8333, 0.1232], ["N", 1.0, 0.3333, 0.1232], ["Ga", 0.1667, 0.6667, 0.1646], ["Ga", 0.3333, 1.0, 0.1646], ["Ga", 0.1667, 0.1667, 0.1646], ["Ga", 0.3333, 0.5, 0.1646], ["Ga", 0.5, 0.8333, 0.1646], ["Ga", 0.5, 0.3333, 0.1646], ["Ga", 0.6667, 0.6667, 0.1646], ["Ga", 0.8333, 1.0, 0.1646], ["Ga", 0.6667, 0.1667, 0.1646], ["Ga", 0.8333, 0.5, 0.1646], ["Ga", 0.0, 0.8333, 0.1646], ["Ga", 1.0, 0.3333, 0.1646], ["N", 0.0, 0.5, 0.1781], ["N", 0.1667, 0.8333, 0.1781], ["N", 0.0, 0.0, 0.1781], ["N", 0.1667, 0.3333, 0.1781], ["N", 0.3333, 0.6667, 0.1781], ["N", 0.3333, 0.1667, 0.1781], ["N", 0.5, 0.5, 0.1781], ["N", 0.6667, 0.8333, 0.1781], ["N", 0.5, 0.0, 0.1781], ["N", 0.6667, 0.3333, 0.1781], ["N", 0.8333, 0.6667, 0.1781], ["N", 0.8333, 0.1667, 0.1781], ["Ga", 0.0, 0.5, 0.2194], ["Ga", 0.1667, 0.8333, 0.2194], ["Ga", 0.0, 0.0, 0.2194], ["Ga", 0.1667, 0.3333, 0.2194], ["Ga", 0.3333, 0.6667, 0.2194], ["Ga", 0.3333, 0.1667, 0.2194], ["Ga", 0.5, 0.5, 0.2194], ["Ga", 0.6667, 0.8333, 0.2194], ["Ga", 0.5, 0.0, 0.2194], ["Ga", 0.6667, 0.3333, 0.2194], ["Ga", 0.8333, 0.6667, 0.2194], ["Ga", 0.8333, 0.1667, 0.2194], ["N", 0.1667, 0.6667, 0.2329], ["N", 0.3333, 1.0, 0.2329], ["N", 0.1667, 0.1667, 0.2329], ["N", 0.3333, 0.5, 0.2329], ["N", 0.5, 0.8333, 0.2329], ["N", 0.5, 0.3333, 0.2329], ["N", 0.6667, 0.6667, 0.2329], ["N", 0.8333, 1.0, 0.2329], ["N", 0.6667, 0.1667, 0.2329], ["N", 0.8333, 0.5, 0.2329], ["N", 0.0, 0.8333, 0.2329], ["N", 1.0, 0.3333, 0.2329], ["H", 0.3333, 1.0, 0.2545], ["H", 0.1667, 0.1667, 0.2545], ["H", 0.3333, 0.5, 0.2545], ["H", 0.5, 0.8333, 0.2545], ["H", 0.6667, 0.6667, 0.2545], ["H", 0.6667, 0.1667, 0.2545], ["H", 0.8333, 0.5, 0.2545], ["H", 0.0, 0.8333, 0.2545], ["H", 1.0, 0.3333, 0.2545], ["Si", 0.1147, 0.4055, 0.7884], ["Si", 0.1796, 0.2057, 0.7598], ["Nb", 0.6695, 0.2072, 0.9379], ["O", 0.2915, 0.1416, 0.9644], ["O", 0.7421, 0.8517, 0.9603], ["Nb", 0.2455, 0.9497, 0.763], ["O", 0.9436, 0.9789, 0.8634], ["O", 0.4732, 0.1013, 0.9185], ["Nb", 0.6541, 0.8388, 0.7539], ["O", 0.865, 0.7153, 0.8612], ["O", 0.5136, 0.6383, 0.675], ["O", 0.8708, 0.6761, 0.8044], ["O", 0.3479, 0.9824, 0.8009], ["O", 0.8774, 0.0355, 0.8112], ["O", 0.1321, 0.0075, 0.6808], ["O", 0.0164, 0.9606, 0.9596], ["O", 0.2245, 0.462, 0.6827], ["O", 0.6378, 0.8409, 0.632], ["O", 0.4245, 0.7118, 0.8736], ["O", 0.0494, 0.8503, 0.7667], ["O", 0.7606, 0.3416, 0.9106], ["O", 0.5982, 0.388, 0.6735], ["O", 0.1482, 0.9292, 0.8308], ["O", 0.3067, 0.0404, 0.7306], ["O", 0.879, 0.145, 0.6314], ["O", 0.2811, 0.1277, 0.8661], ["O", 0.5268, 0.3179, 0.8798], ["O", 0.7438, 0.029, 0.7654], ["O", 0.3415, 0.8776, 0.8529], ["O", 0.0104, 0.1014, 0.7616], ["O", 0.8312, 0.9319, 0.6721], ["Si", 0.94, 0.061, 0.6525], ["Si", 0.9956, 0.3107, 0.6478], ["O", 0.4743, 0.4646, 0.6288], ["O", 0.6565, 0.3805, 0.6279], ["O", 0.5296, 0.0132, 0.9628], ["Si", 0.887, 0.729, 0.7722], ["Si", 0.4949, 0.3396, 0.6454], ["O", 0.987, 0.3285, 0.9049], ["Nb", 0.0772, 0.3908, 0.9392], ["O", 0.9518, 0.2794, 0.7864], ["Si", 0.3071, 0.6732, 0.7548], ["O", 0.8264, 0.7301, 0.6293], ["O", 0.0107, 0.9983, 0.6317], ["O", 0.468, 0.5016, 0.9619], ["Nb", 0.6285, 0.831, 0.6704], ["O", 0.2153, 0.3448, 0.7784], ["Nb", 0.0989, 0.4828, 0.7091], ["O", 0.6889, 0.8047, 0.878], ["O", 0.7757, 0.7853, 0.7692], ["O", 0.3405, 0.7214, 0.9639], ["Nb", 0.2633, 0.1262, 0.826], ["O", 0.9316, 0.5301, 0.8392], ["O", 0.1289, 0.1823, 0.8304], ["Nb", 0.3968, 0.8622, 0.9389], ["Nb", 0.2877, 0.1455, 0.6942], ["Nb", 0.8125, 0.242, 0.8812], ["O", 0.2452, 0.1287, 0.7805], ["Si", 0.406, 0.4807, 0.931], ["O", 0.2076, 0.8742, 0.96], ["Si", 0.9041, 0.6152, 0.7154], ["O", 0.8187, 0.2067, 0.9594], ["O", 0.7117, 0.0927, 0.902], ["O", 0.6862, 0.1976, 0.6649], ["O", 0.9695, 0.3912, 0.6752], ["O", 0.9151, 0.1968, 0.8547], ["Nb", 0.9721, 0.7833, 0.6549], ["Si", 0.8384, 0.6065, 0.8356], ["Si", 0.0923, 0.5696, 0.8348], ["O", 0.346, 0.6371, 0.6316], ["O", 0.5225, 0.5944, 0.9097], ["Si", 0.5299, 0.0606, 0.6632], ["O", 0.1493, 0.3713, 0.63], ["O", 0.2382, 0.2258, 0.728], ["O", 0.1046, 0.2772, 0.9639], ["O", 0.8477, 0.6159, 0.7476], ["O", 0.3544, 0.3246, 0.9188], ["Si", 0.1795, 0.0005, 0.9491], ["O", 0.5306, 0.8331, 0.9204], ["O", 0.2918, 0.8117, 0.7566], ["O", 0.1602, 0.6123, 0.866], ["O", 0.9186, 0.5919, 0.6539], ["O", 0.0344, 0.5015, 0.9612], ["O", 0.421, 0.0947, 0.6802], ["O", 0.2804, 0.7981, 0.906], ["O", 0.461, 0.2478, 0.8264], ["Si", 0.8591, 0.8225, 0.9468], ["O", 0.8795, 0.831, 0.9128], ["Si", 0.2544, 0.8686, 0.8249], ["O", 0.8517, 0.6858, 0.9604], ["Si", 0.9635, 0.0962, 0.8405], ["O", 0.6562, 0.8294, 0.717], ["O", 0.129, 0.8271, 0.6332], ["Si", 0.8469, 0.8311, 0.8791], ["O", 0.057, 0.6289, 0.7179], ["O", 0.1667, 0.7092, 0.815], ["O", 0.193, 0.022, 0.9159], ["O", 0.1796, 0.5563, 0.7736], ["O", 0.4672, 0.7279, 0.7668], ["Nb", 0.7771, 0.4011, 0.6637], ["Si", 0.5916, 0.3251, 0.8488], ["O", 0.4863, 0.001, 0.632], ["Si", 0.5459, 0.7371, 0.8956], ["O", 0.6905, 0.2564, 0.8532], ["Nb", 0.3477, 0.5035, 0.6548], ["O", 0.6783, 0.4836, 0.8373], ["O", 0.913, 0.3802, 0.627], ["O", 0.1193, 0.4513, 0.8217], ["O", 0.2909, 0.6148, 0.7238], ["O", 0.3939, 0.1939, 0.629], ["O", 0.0273, 0.2029, 0.6698], ["O", 0.6345, 0.312, 0.9629], ["O", 0.0314, 0.3503, 0.7335], ["O", 0.2675, 0.4997, 0.9285], ["Nb", 0.3701, 0.1815, 0.9013], ["O", 0.3509, 0.3119, 0.6693], ["Si", 0.8963, 0.115, 0.7808], ["Si", 0.3023, 0.7505, 0.8752], ["O", 0.9171, 0.7411, 0.6956], ["O", 0.5428, 0.9346, 0.6797], ["O", 0.8043, 0.4609, 0.7027]]}, "definitions": "The barrier for holes is the channel's valence edge less the insulator's, and that for electrons is the insulator's conduction edge less the channel's. By our own rule, the glass's valence edge passes over one filled level for every 20 anions, which in oxides usually puts it 0.2 to 0.7 eV under the highest, and with nitrogen can put it further. Its conduction edge passes over up to as many empty levels that are spread over fewer than ten atoms.", "run_times": ["r²SCAN and HSE06 on the channel's crystal (4 atoms): 11 s on 16 vCPUs (Intel Xeon).", "melt, quench and vibrations of the glass with PET-MAD, 6 runs (112 atoms): 2,250 to 2,415 s each on 4 vCPUs (AMD EPYC).", "r²SCAN relaxation of the glass in the DFT code, 6 runs (112 atoms): 151 to 645 s each on 16 vCPUs (AMD EPYC, Intel Xeon).", "levels of the glass in the DFT code, once with HSE06 and twice with dielectric-dependent PBE0, 6 runs (112 atoms): 336 to 1,456 s each on 16 vCPUs (AMD EPYC, Intel Xeon).", "melt and quench of the insulator on the channel with PET-MAD, 10 runs (289 atoms): 721 to 1,954 s each on 16 vCPUs (AMD EPYC, Intel Xeon).", "r²SCAN relaxation of the stack in the DFT code, 10 runs (379 atoms): 291 to 763 s each on 16 vCPUs (AMD EPYC, Intel Xeon)."]}